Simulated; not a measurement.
{"formula": "BaIrIn5", "space_group": "P4/mmm", "property": "relaxed structure and formation energy", "method": {"name": "r²SCAN", "program": "dft", "known_error": "On alloys and other crystals with few anions or none in our tests, it missed measured formation enthalpies by 0.05 eV per atom and volumes by 1.5% on average. Its competing phases and elements may have used any of our builds. Put on one zero, their energies agreed within 0.13 meV per atom in nine of ten, but about one magnetic run in fifty ended in another state."}, "notes": ["A learned potential took the relaxation's first steps, and DFT finished it. No distortion of lower symmetry was looked for, except any that an order of spins or orbitals brings, so the crystal may be unstable against one.", "The values with spin–orbit coupling rest on a further run, with no atom moved. All the others leave it out.", "The hull is built from a list of measured and predicted phases of these elements, in the same method. Most of those were relaxed by a learned potential and then loosely by DFT, which in a few left the potential's cell as it was.", "In our tests the cohesive energies of 22 transition metals missed by 0.4 eV per atom on average, and a compound carries its elements' errors in proportion.", "The states at the Fermi level are averaged over about 0.1 eV.", "A label such as In1 counts that element's sites, in the structure's order.", "The formation energy is relative to bcc Ba, fcc Ir and tetragonal In.", "Our list of phases has no other structure of this formula, so none was compared."], "values": {"formation_energy_eV_per_atom": -0.369, "energy_above_hull_meV_per_atom": 93, "cohesive_energy_eV_per_atom": 3.39, "band_gap_eV": 0.0, "states_at_fermi_level_per_eV_per_atom": 0.32, "unenhanced_sommerfeld_coefficient_mJ_per_K2_per_mol_of_atoms": 0.74, "density_g_per_cm3": 8.27, "volume_Å3_per_atom": 25.92, "magnetic_order": "none", "formation_energy_with_spin_orbit_eV_per_atom": -0.368, "band_gap_with_spin_orbit_eV": 0.0, "states_at_fermi_level_with_spin_orbit_per_eV_per_atom": 0.32, "dimensions_of_bonding": 3, "is_polar": false, "nearest_neighbours_Å": {"Ir–In": 2.81, "Ba–In": 3.4}, "neighbours": {"Ba": "12 In (4 at 3.40 and 8 at 3.44 Å)", "Ir": "8 In at 2.81 Å [cube]", "In1": "4 Ba at 3.40 Å and 8 In at 3.44 Å [cuboctahedron]", "In2": "2 Ir at 2.81 Å, 7 In (1 at 2.93, 4 at 3.40 and 2 at 3.44 Å) and 2 Ba at 3.44 Å"}, "shortest_distances_of_other_pairs_Å": {"Ba–Ir": 3.93}, "lowest_mixture_of_other_formulas": [{"formula": "Ba2Ir4In13", "space_group": "Cmc2_1", "share_of_atoms": 0.679, "formation_energy_eV_per_atom": -0.427, "structure_is_from": "the Materials Project"}, {"formula": "BaIn4", "space_group": "I4/mmm", "share_of_atoms": 0.268, "formation_energy_eV_per_atom": -0.513, "structure_is_from": "the Materials Project"}, {"formula": "BaIn2", "space_group": "Imma", "share_of_atoms": 0.054, "formation_energy_eV_per_atom": -0.655, "structure_is_from": "the Materials Project"}], "energy_above_that_mixture_meV_per_atom": 93}, "structure": {"cell": {"a": 4.803, "c": 7.864}, "sites": [["Ba", "1a", 0, 0, 0], ["Ir", "1b", 0, 0, 0.5], ["In", "1c", 0.5, 0.5, 0], ["In", "4i", 0, 0.5, 0.3139]], "relaxed_in": "r²SCAN", "before_relaxation": {"source": "a calculated one from the Alexandria database", "space_group": "P4/mmm", "cell": {"a": 4.84, "c": 7.919}, "sites": [["Ba", "1a", 0, 0, 0], ["Ir", "1b", 0, 0, 0.5], ["In", "1c", 0.5, 0.5, 0], ["In", "4i", 0, 0.5, 0.3133]]}}, "notes_on_the_results": {"notes": ["No lower state came from starting with parallel or opposed spins."]}, "run_times": {"relaxation_and_ground_state": ["The learned potential PET-MAD, first guess at the structure, which DFT may not use (7 atoms): 10 s on 4 vCPUs (Intel Xeon).", "r²SCAN single point, 9 runs: from 6 s (7 atoms, 75 k-points, spin-polarised) to 28 s (14 atoms, 128 k-points, spin-polarised, light settings) on 4 vCPUs (Intel Xeon), summing to 2.3 min.", "r²SCAN single point (14 atoms, 96 k-points, spin-polarised, light settings): 10 s on 16 vCPUs (Intel Xeon).", "r²SCAN relaxation (7 atoms, 216 k-points, 5 steps): 15 s on 4 vCPUs (Intel Xeon).", "r²SCAN single point with band energies (7 atoms, 256 k-points, bands at 144 k-points): 21 s on 4 vCPUs (Intel Xeon).", "r²SCAN single point with density of states (7 atoms, 108 k-points, 864-point k-mesh for the density of states): 17 s on 4 vCPUs (Intel Xeon).", "r²SCAN+SOC single point with density of states (7 atoms, 108 k-points, 864-point k-mesh for the density of states): 10 s on 16 vCPUs (AMD EPYC).", "Together these used 19 vCPU-minutes."]}}